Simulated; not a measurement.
{"formula": "Ba3CrO5", "space_group": "I4/mcm", "property": "shifts of the vibrations at Γ with pressure", "method": {"name": "harmonic modes at Γ, from force constants by displacements in r²SCAN+U, in cells with 2% less and more volume, with the shape and atoms relaxed, in the same magnetic order", "program": "The DFT code, with our own scripts for the modes and their slopes", "known_error": "We haven't tested a magnet's slopes against measurement, but in 14 insulators without moments, half of 62 measured slopes, all under 10 cm⁻¹ per GPa, were met within 0.4."}, "notes": ["A Grüneisen parameter is −d ln ν/d ln V, and a slope is that times the frequency over the bulk modulus, both at zero pressure and 0 K.", "A line whose frequency is imaginary or zero is given no shift.", "Under 50 cm⁻¹ neither a Grüneisen parameter nor a slope counts as a value, since a small error in the forces can change them much.", "In our tests, two codes' Grüneisen parameters differed by up to 0.15 for lines above 170 cm⁻¹, and mostly by up to 0.4 for those from 90 to 150, and none under 90 was compared. For a line near 90 cm⁻¹ that pressure softens fast, they were −5.9 and −4.4.", "Polar modes are taken at their transverse frequencies.", "A negative frequency is an imaginary one.", "Wavevectors q are in the reciprocal axes of the conventional cell.", "The remaining notes are on the crystal's structure and ground state.", "In our tests on oxides, the gap in r²SCAN with a U missed measured ones by 0.5 eV on average, and was about as often too wide as too narrow.", "r²SCAN+U can choose the wrong magnetic order, or give one to a crystal that really has none."], "caution": "Some of these results are doubtful; see the notes after them.", "structure": {"cell": {"a": 7.285, "c": 11.723}, "sites": [["Ba", "4a", 0, 0, 0.25], ["Ba", "8h", 0.18, 0.68, 0], ["Cr", "4b", 0, 0.5, 0.25], ["O", "4c", 0, 0, 0], ["O", "16l", 0.1357, 0.6357, 0.3424]], "relaxed_in": "r²SCAN+U (U = 1 eV on Cr)", "starting_structure": "a calculated one from the Materials Project"}, "values": {"highest_mode_slope_cm-1_per_GPa": 4.7, "highest_mode_gruneisen_parameter": 0.48, "least_gruneisen_parameter_of_modes_from_50_cm-1": 0.0, "modes": [{"frequency_cm-1": -38, "symmetry": "A2u", "allowed_in": "infrared", "gruneisen_parameter": null, "slope_cm-1_per_GPa": null, "kinetic_energy_and_motion": "Ba 53%, O 45%"}, {"frequency_cm-1": 46, "symmetry": "A2g", "allowed_in": "neither Raman nor infrared", "gruneisen_parameter": null, "slope_cm-1_per_GPa": null, "kinetic_energy_and_motion": "Ba 92%"}, {"frequency_cm-1": 55, "symmetry": "Eg", "allowed_in": "Raman", "gruneisen_parameter": 5.9, "slope_cm-1_per_GPa": 4.2, "kinetic_energy_and_motion": "Ba 95%"}, {"frequency_cm-1": 69, "symmetry": "B1g", "allowed_in": "Raman", "gruneisen_parameter": 3.1, "slope_cm-1_per_GPa": 2.8, "kinetic_energy_and_motion": "Ba 100%"}, {"frequency_cm-1": 73, "symmetry": "Eu", "allowed_in": "infrared", "gruneisen_parameter": 5.4, "slope_cm-1_per_GPa": 5.0, "kinetic_energy_and_motion": "Ba 87%"}, {"frequency_cm-1": 84, "symmetry": "Eg", "allowed_in": "Raman", "gruneisen_parameter": 0.0, "slope_cm-1_per_GPa": 0.0, "kinetic_energy_and_motion": "Ba 68%, Cr 18%"}, {"frequency_cm-1": 98, "symmetry": "B1u", "allowed_in": "neither Raman nor infrared", "gruneisen_parameter": 1.8, "slope_cm-1_per_GPa": 2.3, "kinetic_energy_and_motion": "Ba 100%"}, {"frequency_cm-1": 101, "symmetry": "A2g", "allowed_in": "neither Raman nor infrared", "gruneisen_parameter": 6.1, "slope_cm-1_per_GPa": 8.0, "kinetic_energy_and_motion": "O 67%, Ba 33%; turns CrO₄ groups"}, {"frequency_cm-1": 107, "symmetry": "A1g", "allowed_in": "Raman", "gruneisen_parameter": 2.5, "slope_cm-1_per_GPa": 3.4, "kinetic_energy_and_motion": "Ba 100%"}, {"frequency_cm-1": 112, "symmetry": "Eu", "allowed_in": "infrared", "gruneisen_parameter": 4.1, "slope_cm-1_per_GPa": 6.0, "kinetic_energy_and_motion": "O 66%, Ba 28%"}, {"frequency_cm-1": 117, "symmetry": "B2u", "allowed_in": "neither Raman nor infrared", "gruneisen_parameter": 5.0, "slope_cm-1_per_GPa": 7.5, "kinetic_energy_and_motion": "O 100%; turns CrO₄ groups"}, {"frequency_cm-1": 119, "symmetry": "Eu", "allowed_in": "infrared", "gruneisen_parameter": 2.2, "slope_cm-1_per_GPa": 3.3, "kinetic_energy_and_motion": "O 48%, Ba 43%"}, {"frequency_cm-1": 122, "symmetry": "B2g", "allowed_in": "Raman", "gruneisen_parameter": 0.7, "slope_cm-1_per_GPa": 1.1, "kinetic_energy_and_motion": "Ba 79%"}, {"frequency_cm-1": 131, "symmetry": "Eg", "allowed_in": "Raman", "gruneisen_parameter": 4.0, "slope_cm-1_per_GPa": 6.8, "kinetic_energy_and_motion": "O 57%, Ba 31%"}, {"frequency_cm-1": 132, "symmetry": "Eu", "allowed_in": "infrared", "gruneisen_parameter": 2.6, "slope_cm-1_per_GPa": 4.5, "kinetic_energy_and_motion": "Ba 63%, O 29%"}, {"frequency_cm-1": 142, "symmetry": "A2u", "allowed_in": "infrared", "gruneisen_parameter": 2.9, "slope_cm-1_per_GPa": 5.3, "kinetic_energy_and_motion": "O 54%, Ba 41%"}, {"frequency_cm-1": 155, "symmetry": "A1u", "allowed_in": "neither Raman nor infrared", "gruneisen_parameter": 1.7, "slope_cm-1_per_GPa": 3.4, "kinetic_energy_and_motion": "O 100%"}, {"frequency_cm-1": 161, "symmetry": "A2u", "allowed_in": "infrared", "gruneisen_parameter": 0.7, "slope_cm-1_per_GPa": 1.4, "kinetic_energy_and_motion": "O 65%, Ba 25%"}, {"frequency_cm-1": 179, "symmetry": "Eg", "allowed_in": "Raman", "gruneisen_parameter": 2.29, "slope_cm-1_per_GPa": 5.3, "kinetic_energy_and_motion": "O 83%, Cr 16%; turns CrO₄ groups"}, {"frequency_cm-1": 182, "symmetry": "A2g", "allowed_in": "neither Raman nor infrared", "gruneisen_parameter": 0.55, "slope_cm-1_per_GPa": 1.3, "kinetic_energy_and_motion": "Ba 75%, O 25%"}, {"frequency_cm-1": 186, "symmetry": "B2g", "allowed_in": "Raman", "gruneisen_parameter": 2.56, "slope_cm-1_per_GPa": 6.2, "kinetic_energy_and_motion": "O 60%, Cr 23%, Ba 17%; shifts CrO₄ groups"}, {"frequency_cm-1": 240, "symmetry": "B1g", "allowed_in": "Raman", "gruneisen_parameter": 1.0, "slope_cm-1_per_GPa": 3.1, "kinetic_energy_and_motion": "O 100%; bends CrO₄ groups"}, {"frequency_cm-1": 240, "symmetry": "Eu", "allowed_in": "infrared", "gruneisen_parameter": 1.96, "slope_cm-1_per_GPa": 6.1, "kinetic_energy_and_motion": "O 97%"}, {"frequency_cm-1": 264, "symmetry": "B1u", "allowed_in": "neither Raman nor infrared", "gruneisen_parameter": 0.5, "slope_cm-1_per_GPa": 1.7, "kinetic_energy_and_motion": "O 100%; bends CrO₄ groups"}, {"frequency_cm-1": 276, "symmetry": "Eu", "allowed_in": "infrared", "gruneisen_parameter": 0.66, "slope_cm-1_per_GPa": 2.4, "kinetic_energy_and_motion": "O 73%, Cr 26%; bends CrO₄ groups"}, {"frequency_cm-1": 297, "symmetry": "A2u", "allowed_in": "infrared", "gruneisen_parameter": 0.07, "slope_cm-1_per_GPa": 0.3, "kinetic_energy_and_motion": "O 49%, Cr 45%; bends CrO₄ groups"}, {"frequency_cm-1": 306, "symmetry": "Eg", "allowed_in": "Raman", "gruneisen_parameter": 0.27, "slope_cm-1_per_GPa": 1.1, "kinetic_energy_and_motion": "O 72%, Cr 24%; bends CrO₄ groups"}, {"frequency_cm-1": 330, "symmetry": "A1u", "allowed_in": "neither Raman nor infrared", "gruneisen_parameter": 0.85, "slope_cm-1_per_GPa": 3.6, "kinetic_energy_and_motion": "O 100%; bends CrO₄ groups"}, {"frequency_cm-1": 337, "symmetry": "B2g", "allowed_in": "Raman", "gruneisen_parameter": 0.21, "slope_cm-1_per_GPa": 0.9, "kinetic_energy_and_motion": "O 59%, Cr 36%; bends CrO₄ groups"}, {"frequency_cm-1": 343, "symmetry": "A1g", "allowed_in": "Raman", "gruneisen_parameter": 0.75, "slope_cm-1_per_GPa": 3.3, "kinetic_energy_and_motion": "O 100%; bends CrO₄ groups"}, {"frequency_cm-1": 362, "symmetry": "Eu", "allowed_in": "infrared", "gruneisen_parameter": 0.92, "slope_cm-1_per_GPa": 4.3, "kinetic_energy_and_motion": "O 85%"}, {"frequency_cm-1": 667, "symmetry": "A2u", "allowed_in": "infrared", "gruneisen_parameter": 0.63, "slope_cm-1_per_GPa": 5.4, "kinetic_energy_and_motion": "O 72%, Cr 28%; stretches Cr–O antisymmetrically"}, {"frequency_cm-1": 681, "symmetry": "B2g", "allowed_in": "Raman", "gruneisen_parameter": 0.55, "slope_cm-1_per_GPa": 4.8, "kinetic_energy_and_motion": "O 74%, Cr 26%; stretches Cr–O antisymmetrically"}, {"frequency_cm-1": 683, "symmetry": "Eg", "allowed_in": "Raman", "gruneisen_parameter": 0.58, "slope_cm-1_per_GPa": 5.2, "kinetic_energy_and_motion": "O 71%, Cr 29%; stretches Cr–O antisymmetrically"}, {"frequency_cm-1": 692, "symmetry": "Eu", "allowed_in": "infrared", "gruneisen_parameter": 0.57, "slope_cm-1_per_GPa": 5.0, "kinetic_energy_and_motion": "O 76%, Cr 24%; stretches Cr–O antisymmetrically"}, {"frequency_cm-1": 761, "symmetry": "A1g", "allowed_in": "Raman", "gruneisen_parameter": 0.48, "slope_cm-1_per_GPa": 4.7, "kinetic_energy_and_motion": "O 100%; stretches Cr–O symmetrically"}, {"frequency_cm-1": 762, "symmetry": "B1u", "allowed_in": "neither Raman nor infrared", "gruneisen_parameter": 0.48, "slope_cm-1_per_GPa": 4.7, "kinetic_energy_and_motion": "O 100%; stretches Cr–O symmetrically"}], "bulk_modulus_GPa": 77, "percent_change_of_axes_for_1_percent_of_volume": {"a": 0.4, "c": 0.2}}, "ground_state": {"method": "r²SCAN+U", "program": "dft", "energy_above_hull_meV_per_atom": 0, "magnetic_order": "antiferromagnetic"}, "notes_on_the_results": {"notes": ["The lowest frequency is too near zero to tell whether the crystal would distort, since for such a vibration a real one under 60 cm⁻¹ can't be told from an imaginary one.", "Its harmonic spectrum, by frozen waves, has a mode of 76i cm⁻¹ at the zone-boundary point q = (0, 0, 1), so the crystal may distort at 0 K, and all of this is for the undistorted structure."]}, "run_times": {"this_property": ["r²SCAN+U relaxation in a fixed cell, 5 runs (18 atoms, 5×5×5 k-mesh, spin-polarised): from 17 s (1 step) to 30 s (4 steps) on 16 vCPUs, summing to 2.1 min.", "r²SCAN+U finite-difference Γ-point phonons with their ground state, 3 runs (18 atoms, 75 k-points, spin-polarised): 3.3 to 5.4 min each on 16 vCPUs (AMD EPYC), summing to 13 min.", "Together these used 4.0 vCPU-hours."]}}